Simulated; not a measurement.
{"formula": "BaNi3Cu2", "space_group": "P6/mmm", "property": "magnetocrystalline anisotropy and orbital moments", "method": {"name": "r²SCAN with spin–orbit coupling, in the projected form, by second variation, summed by tetrahedra, without the spins' canting", "program": "dft", "known_error": "On 20 ferromagnetic metals in our tests, given their measured structures and orders, it had the measured easy direction for 16 and the anisotropy constant within a factor of two for 10, but another order can reverse its sign. r²SCAN has no unique form for spins that can tilt. On 60 random magnets with small cells, in the DFT code but with smearing, older PAW data and coarser k-meshes, the spin–orbit part in its multicollinear form, which we trust less, differed from the projected form's by a median of 21%, and had the other sign for 6."}, "notes": ["The anisotropy is for 0 K, and includes the dipolar energy. We haven't tested the orbital moments against measurements."], "caution": "The crystal's structure or ground state is in some doubt; see the notes after the results.", "values": {"anisotropy_constant_MJ_per_m3": -0.35, "anisotropy_energy_meV_per_magnetic_atom": -0.067, "easy_plane_at_right_angles_to": "c", "direction_is_clear_of_the_k_point_error": true, "spin_magnetisation_T": 0.08, "orbital_moments_μB": {"spins along c": {"Ni": 0.03}, "spins along a": {"Ni": 0.029}}}, "structure": {"cell": {"a": 5.213, "c": 3.907}, "sites": [["Ba", "1a", 0, 0, 0], ["Ni", "3g", 0.5, 0, 0.5], ["Cu", "2c", "1/3", "2/3", 0]], "relaxed_in": "r²SCAN", "starting_structure": "a calculated one from the Alexandria database"}, "ground_state": {"method": "r²SCAN", "program": "dft", "energy_above_hull_meV_per_atom": 93, "magnetic_order": "ferromagnetic", "kind_of_order_is_decided_in_this_method": false}, "notes_on_the_results": {"notes": ["Spin–orbit coupling is added to the collinear state by second variation. In r²SCAN the spin moments within atomic spheres are Ni 0.27 μB.", "The spins lie in the plane at right angles to c. Along c they cost 0.067 meV per magnetic atom more, so K = −0.353 MJ/m³, to within about 0.039 from the k-points and how they are summed.", "In meV per magnetic atom, the energy along a less that along c is made of −0.052 from spin–orbit coupling in second variation with smearing, −0.015 from removing the smearing and +0.000 from the dipolar fields between the atoms (without a sample's shape). Half the change in each element's spin–orbit energy is Ba +0.001, Ni −0.056, Cu +0.005. That splits what two elements cause together equally between them, and would add up to the first part if second order were exact.", "Orbital moments are means over a site's atoms, projected on orthogonalised (Löwdin) atomic orbitals, in second variation, and positive where parallel to the atom's spin.", "The anisotropy field 2|K|/M would be 10.6 T, but no field, magnetic hardness or energy product is given as a value where μ₀M is under 0.2 T.", "The dipolar part is summed over the spin density of the run without spin–orbit coupling. It leaves out each atom's field on itself, taking an atom to be all the points that lie nearest to it.", "In its projected form, r²SCAN sees the spin density only along the direction that is being tested, so a tilt of the spins away from that direction has no exchange field. Symmetry lets the spins cant when they lie along some of these directions. The projected form leaves out the energy of that canting, which can exceed the whole anisotropy, and reverse its sign.", "The finest k-mesh has 3,920 points. The directions' energies are summed on it by tetrahedra, which have no smearing but converge more slowly with the k-mesh. The density, the spin and orbital moments and the elements' shares have a Gaussian smearing of 0.1 eV. The PAW data and the cutoff, of 528 eV, are the defaults of the DFT code.", "The remaining notes are on the crystal's structure and ground state.", "The magnetic order is undecided, since the lowest states are too close to rank with confidence. DFT often gives a metal weak moments that the real one lacks, so this one's may not be real."]}, "run_times": {"this_property": ["r²SCAN single point (6 atoms, 490 k-points, spin-polarised): 18 s on 4 vCPUs (Intel Xeon).", "NumPy and SciPy, dipolar sum over the spin density: 4 s on 4 vCPUs (Intel Xeon).", "r²SCAN single point with force-theorem magnetic anisotropy, continued from the converged state (6 atoms, 490 k-points, 3,920-point k-mesh for the non-self-consistent bands, spin-polarised): 2.2 min on 4 vCPUs (Intel Xeon).", "Together these used 10 vCPU-minutes."]}}